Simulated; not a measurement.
{"formula": "AgCuIn2S4", "space_group": "I-42m", "property": "Pockels effect", "method": {"name": "r²SCAN perturbation theory for χ⁽²⁾, the Raman tensors, the Born charges and the vibrations at Γ, in a clamped cell at 0 K and at low optical frequency", "program": "The DFT code, with our own scripts for combining those by Veithen, Gonze and Ghosez's formula", "known_error": "The error of these figures isn't known, since our tests against measurement counted no such run."}, "notes": ["Copper's filled 3d levels lie too high in r²SCAN, which often makes the gap far too narrow, so the electrons' response may be several times too large.", "A direction in square brackets is a lattice vector's.", "The remaining notes are on the crystal's structure and ground state.", "r²SCAN puts Cu's and Ag's filled d levels too high, so such a compound's gap is typically 0.6 to 1.1 eV too narrow, and can close."], "caution": "Some of these results are doubtful; see the notes after them.", "values": {"largest_r_pm_per_V": null, "largest_n3r_pm_per_V": null, "largest_n3r_over_the_permittivity_along_the_field_pm_per_V": null}, "structure": {"cell": {"a": 5.681, "c": 11.296}, "sites": [["Ag", "2a", 0, 0, 0], ["Cu", "2b", 0, 0, 0.5], ["In", "4d", 0, 0.5, 0.25], ["S", "8i", 0.2316, 0.2316, 0.3803]], "relaxed_in": "r²SCAN", "starting_structure": "a calculated one from the Alexandria database"}, "ground_state": {"method": "r²SCAN", "program": "dft", "energy_above_hull_meV_per_atom": 6, "magnetic_order": "none"}, "notes_on_the_results": {"notes": ["This run failed a check, so its figures are only in these notes, as calculated, and aren't given as values. In r²SCAN the least direct gap is only 0.31 eV, under our limit of 0.7 eV, below which a response of third order depends strongly on the gap, and may not be converged.", "The electrons' response keeps r²SCAN's own gap, which is about 0.3 eV on its k-mesh, though a mesh can miss the band edges. The cell is clamped, as above its acoustic resonances, so the part that a piezoelectric strain adds is left out.", "r in pm/V, with its electrons' and its ions' parts in brackets, and x, y and z along a, b and c: r₆₃ = +0.66 (−1.50, +2.16), r₄₁ = +0.30 (−1.50, +1.81), and symmetry gives the rest.", "The largest coefficient for any polarisation of the light and direction of the field is 0.66 pm/V, for light polarised along [110] and a field along c. The clamped permittivity along that field is 10.6.", "Of that coefficient, taken as positive, the electrons give −1.50 pm/V and the ions +2.16. The ions' largest parts come from the vibrations at 295 cm⁻¹ (+0.95 pm/V, with its kinetic energy 81% on S and 13% on In), 133 cm⁻¹ (+0.85 pm/V, with 57% on Cu, 20% on In and 13% on Ag) and 52 cm⁻¹ (+0.33 pm/V, with 65% on Ag and 23% on Cu).", "The electrons' refractive index n at low frequency is 2.901 for light polarised across c and 2.902 along it. A field E changes the refractive index n by −n³rE/2.", "The product n³r reaches 16.1 pm/V, for about the same light and field as r.", "The ratio of n³r to the clamped permittivity along the field reaches 1.52 pm/V, for about the same light and field as r."]}, "run_times": {"this_property": ["r²SCAN DFPT Raman tensors and χ⁽²⁾ with their ground state (8 atoms, 4×4×4 k-mesh, 8×8×8 k-mesh for the density and further k-points of its own for the field's response): 3.5 min on 16 vCPUs (AMD EPYC).", "r²SCAN DFPT Γ-point phonons, permittivity and Born charges with their ground state (8 atoms, 200 k-points, 10×10×10 k-mesh for the density and further k-points of its own for the field's response): 81 s on 16 vCPUs (AMD EPYC).", "Together these used 78 vCPU-minutes."]}}